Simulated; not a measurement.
{"fragment": "AlF", "formula": "AlF", "face": "Ir(111)", "about": "Part of a network of reactions for the thermal atomic layer deposition of Ir on itself. The slab was cut from the crystal at rev-vdW-DF2's lattice (a = 3.859 Å), and is 11.1 Å thick, with its lowest 67% of atoms held. In rev-vdW-DF2's tests of this slab with Cl, CO and an adatom, a finer k-mesh than the energies' moved an energy of adsorption by up to 0.02 eV (1.0%), a wider cell (where the site was the same) by 0.05 eV (2.3%), and more held layers by 0.06 eV (2.9%), where the percentages are of those energies' mean size.", "method": "Plane-wave PAW DFT. rev-vdW-DF2 made the structures and vibrations, from starts that learned potentials proposed, and r²SCAN+rVV10, optB88-vdW and RPBE are single points on those structures. optB88-vdW is close kin to rev-vdW-DF2, so their agreement shows little, and RPBE has no dispersion, so it binds large fragments too weakly. A star marks what is adsorbed. Each fragment is alone in its cell on a clean face, where a film that grows is crowded and rough. Energies are electronic, with no zero-point energy unless they say so. The slab is Ir96, with its lowest 64 atoms held, in a cell of 1.03 nm² by 27.5 Å, with a dipole correction. Its k-mesh is 2×2 shifted for structures and 3×3 shifted for energies, which are extrapolated from a Gaussian smearing of 0.2 eV. Each energy had a search for lower electronic states. rev-vdW-DF2's also tested for a magnet, and the other methods have spin only where it found one. Free molecules and solids were relaxed in rev-vdW-DF2 too, in cells and meshes of their own, and each method has one cutoff for them and the slab. Atoms count as bonded within 1.22 times the sum of their covalent radii plus 0.1 Å, and hollows of different stacking aren't told apart. Wavenumbers are with the slab held still, so by the reduced mass the stretch of a bond to one of its atoms is too low, by up to about half where that atom is much the lighter.", "search": "The learned potential PET-MAD relaxed 40 starts, which were made by docking it at random sites. It then tried 16 changes to the lowest. Another learned potential relaxed 48 more starts. DFT relaxed 2 of the proposed structures.", "known_errors": ["Against 9 binding energies of H, O and small molecules on Ru, Rh and Ir, derived from measurements, the mean absolute error was 0.33 eV (29% of the mean size) in rev-vdW-DF2, 0.49 (43%) in r²SCAN+rVV10, 0.33 (29%) in optB88-vdW and 0.29 (25%) in RPBE. In rev-vdW-DF2, all of them were too strong. RPBE's error is mostly that of NH₃ and two alkanes, which it binds too weakly or not at all. In rev-vdW-DF2, 7 differences between them of over 0.2 eV (0.61 on average) were 25% off, and 100% had the right sign. So rev-vdW-DF2 missed our pass mark (0.2 eV and 25%, with differences under 50% off and 85% right in sign). Trends between faces are barely tested. No measured case had a halogen, a precursor or a large ligand, or was on Mo or a compound.", "In all 26 whole reactions that were checked against tabulated enthalpies (of metal halides, carbonyls and RuO₄), all four methods put the way from the gaseous precursor to the film too far uphill, by a mean 1.6 to 1.9 eV a molecule (47% to 57% of the mean size). Their spread doesn't show this error, and how it's shared among the steps is unknown.", "A random 75 early fragments were searched again, about three times as hard and from another seed. In rev-vdW-DF2 that found a state over 0.1 eV lower (3% of a mean formation energy) in 6 of them, by at most 0.8 eV. The larger ones among them had had about 50 to 65 starts on PET-MAD, where later ones have 112."], "adsorption_energy_eV": {"reaction": "AlF(g) → AlF*", "rev-vdW-DF2": -3.39, "r²SCAN+rVV10": -4.01, "optB88-vdW": -3.34, "RPBE": -3.01, "range": "1.00 eV, 29% of their mean size (0.67 eV without RPBE)", "signs": "agree"}, "formation_energy_eV": {"reaction": "Al(solid) + HF(g) → AlF* + 0.5 H2(g)", "rev-vdW-DF2": -3.34, "r²SCAN+rVV10": -3.56, "optB88-vdW": -3.49, "RPBE": -2.95, "range": "0.61 eV, 18% of their mean size (0.22 eV without RPBE)", "signs": "agree"}, "desorption": {"about": "Whole, by detailed balance with an ideal gas, assuming that every collision sticks with no barrier, on 15 sites a nm². It may react sooner. The adsorbate's atoms vibrate harmonically on a rigid slab, with imaginary modes and those under 50 cm⁻¹ raised to that, which understates the entropy of what is loosely bound.", "°C": [200, 300, 400], "rev-vdW-DF2_zero_point_change_on_adsorbing_eV": 0.05, "free_energy_of_adsorption_at_10_Pa_eV": {"rev-vdW-DF2": [-2.21, -1.98, -1.74], "r²SCAN+rVV10": [-2.83, -2.6, -2.36], "optB88-vdW": [-2.15, -1.92, -1.69], "RPBE": [-1.83, -1.59, -1.36]}, "log10_rate_constant_per_s": {"rev-vdW-DF2": [-19.5, -13.3, -9.1], "r²SCAN+rVV10": [-26.1, -18.8, -13.7], "optB88-vdW": [-18.8, -12.8, -8.6], "RPBE": [-15.4, -10.0, -6.2], "range": [10.7, 8.8, 7.5], "range_without_RPBE": [7.3, 6.0, 5.1]}}, "in_rev-vdW-DF2": {"bonded": "Al to 3 Ir", "bonds_to_the_slab_Å": {"Al1–Ir(s)": [2.49, 2.5, 2.5]}, "own_bonds_Å": {"Al1–F2": 1.65}, "bader_charge_e": 1.28, "bader_charges_e": {"Al1": 2.14, "F2": -0.87}, "work_function_eV": {"clean": 5.75, "with_it": 6.08}, "d_band_centre_of_the_bonded_atoms_when_clean_eV": -2.13, "largest_move_of_a_slab_atom_Å": 0.08, "wavenumbers_cm-1": "82 83 168 170 260 848", "poses_and_their_eV_above_it_on_the_structures_mesh": [["Al to 3 Ir", 0.0], ["Al to 3 Ir", 0.07]], "structure_Å": "Al1 0.00 0.00 1.93; F2 0.00 0.00 3.58; Ir(s) -1.43 -0.81 0.04; Ir(s) 1.41 -0.82 0.05; Ir(s) -0.01 1.64 0.04"}, "run_times": ["a search for a fragment's poses with the learned potential PET-MAD (98 atoms): 132 s on 16 vCPUs (AMD EPYC).", "relaxations with a learned potential, and not DFT (98 atoms): 5 s on one shared H100.", "rev-vdW-DF2 relaxation of a slab, 3 runs (96 to 98 atoms): 58 to 84 s each on 16 vCPUs (AMD EPYC).", "rev-vdW-DF2 single point on a slab, with a search for lower electronic states, 3 runs (96 to 98 atoms): 30 to 1,323 s each on 16 vCPUs (AMD EPYC, Intel Xeon).", "r²SCAN+rVV10 single point on a slab, with a search for lower electronic states, 2 runs (96 to 98 atoms): 206 to 247 s each on 16 vCPUs (AMD EPYC).", "optB88-vdW single point on a slab, with a search for lower electronic states, 2 runs (96 to 98 atoms): 52 to 68 s each on 16 vCPUs (AMD EPYC).", "RPBE single point on a slab, with a search for lower electronic states, 2 runs (96 to 98 atoms): 39 to 54 s each on 16 vCPUs (AMD EPYC).", "rev-vdW-DF2 force constants of an adsorbate by finite differences in the DFT code (98 atoms): 981 s on 16 vCPUs (Intel Xeon)."]}